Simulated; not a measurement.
{"formula": "YbCrSb3", "space_group": "Pbcm", "property": "orbital make-up of the electronic states", "method": {"name": "r²SCAN, with Löwdin's projections of the states", "program": "our DFT code", "known_error": "In our tests on 61 crystals, our DFT code and VASP agreed within 0.05 eV on a centre and 1 point on a share nine times in ten, but another choice of orbitals often changes a share by 10 to 60% of itself, and typically moves a centre by 0.1 eV, or by 0.3 for an early metal's d and 0.7 for a metal's p."}, "notes": ["Our DFT code projects the states on free atoms' orbitals, made orthogonal by Löwdin's method, and our own script averages over energy, so counts and shares are approximate.", "A shell's centre is the mean energy of the middle 80% of its filled states, over all its element's atoms, and its marks are the means around their 10% and 90% points. Its count includes its share of the bonds, so a formally empty shell has one too.", "Energies are from the Fermi level, and states are counted down to −12 eV, or −17 for Yb 5d, Cr 3d, Sb 5s and Sb 5p. A shell may have gaps between its marks, so its centre is a mean and needn't be a level. Weight in a distant band can pull a mark far out, and the centre too.", "Densities of states are of both spins, and are converged to about 5%, except beside narrow peaks and in dips. Those at the Fermi level are averaged over about 0.1 eV, so beside a steep edge they take in its tail.", "The rest of the states lies in shells that aren't named, such as most elements' outer s, or in no orbital, as between the atoms. Most metals' empty p shells aren't projected on, so their neighbours' counts and shares take in part of that weight.", "The d shell of Yb is wide enough to take in part of the neighbours' states, so its weight in the filled states and at the Fermi level can be too high.", "These states are calculated without spin–orbit coupling, which would split Sb 5p and Yb 4f.", "The remaining notes are on the crystal's structure and ground state.", "r²SCAN binds trivalent Yb too weakly, by about 0.6 eV for each Yb atom beyond its usual error, and divalent YbCl₂ by 0.4, in our tests against measurement. r²SCAN puts the magnetic metals Cr, Fe and Co too low in energy beside many of their compounds, so one that has been made can seem unstable, most of all where that element is among its competing phases.", "r²SCAN can give a metal moments that are too large, or that the real one lacks, and can choose the wrong order."], "caution": "The crystal's structure or ground state is in some doubt; see the notes after the results.", "structure": {"cell": {"a": 12.962, "b": 6.17, "c": 6.1}, "sites": [["Yb", "4d", 0.1863, 0.005, 0.25], ["Cr", "4c", 0.5971, 0.25, 0], ["Sb", "4c", 0.9967, 0.25, 0], ["Sb", "4d", 0.2739, 0.4883, 0.25], ["Sb", "4d", 0.4306, 0.1188, 0.25]], "relaxed_in": "r²SCAN", "starting_structure": "a measured one from the Crystallography Open Database"}, "values": {"filled_shells": {"Yb 5d": {"electrons_per_atom": 2.0, "centre_eV": null, "lower_mark_eV": null, "upper_mark_eV": -0.8}, "Yb 4f": {"electrons_per_atom": 13.7, "centre_eV": -0.35, "lower_mark_eV": -0.5, "upper_mark_eV": -0.3}, "Cr 3d": {"electrons_per_atom": 5.0, "centre_eV": -2.36, "lower_mark_eV": -4.4, "upper_mark_eV": -1.0}, "Sb 5s": {"electrons_per_atom": 1.6, "centre_eV": -9.53, "lower_mark_eV": -11.5, "upper_mark_eV": -5.2}, "Sb 5p": {"electrons_per_atom": 3.4, "centre_eV": -3.05, "lower_mark_eV": -6.1, "upper_mark_eV": -1.0}}, "states_at_the_fermi_level_per_eV_per_atom": 0.44, "mean_states_per_eV_per_atom_in_ranges_from_the_fermi_level": {"−1.5 to 0 eV": 2.29, "−0.3 to 0 eV": 2.22, "0 to 0.3 eV": 0.61, "0 to 1.5 eV": 0.52}, "shares_at_the_fermi_level_percent": {"Sb 5p": 30, "Yb 4f": 29, "Cr 3d": 26, "Yb 5d": 7, "Sb 5s": 4, "the rest": 4}, "states_at_the_fermi_level_per_eV_per_atom_of_its_element": {"Yb 5d": 0.16, "Yb 4f": 0.63, "Cr 3d": 0.58, "Sb 5s": 0.026, "Sb 5p": 0.22}}, "ground_state": {"method": "r²SCAN", "program": "our DFT code", "energy_above_hull_meV_per_atom": 22, "magnetic_order": "antiferromagnetic"}, "notes_on_the_results": {"notes": ["Part of Yb 5d lies far down, among the s bands, which pull its lower mark down to −10.2 eV, and can pull its centre too, which comes out at −4.21 eV, so neither is given as a value.", "Within 1.5 eV of the Fermi level the density of states, per eV and atom and averaged over about 0.1 eV, is highest (11.89) at −0.35 eV. It stays above half of that from −0.47 to −0.23 eV. Within 1.5 eV of the Fermi level it is lowest (0.34) at −0.65 eV.", "The remaining notes are on the crystal's structure and ground state.", "r²SCAN puts ytterbium's filled 4f states too high, which often closes a gap. In that functional the crystal's electrons nearly fill whole bands, so the real one may well be a semiconductor.", "Spin–orbit coupling takes the ground state's density of states at the Fermi level from 0.44 to 0.96 per eV per atom. So large a change may come from a sharp peak, and is then unreliable."]}, "run_times": {"this_property": ["Our DFT code, r²SCAN single point with density of states (40 atoms, 108 k-points, 363-point k-mesh for the density of states, spin-polarised): 24 min on 16 vCPUs (AMD EPYC)."]}}